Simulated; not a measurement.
{"formula": "ScTiGa6", "space_group": "P4/mmm", "property": "optical response and colour of a metal", "method": {"name": "r²SCAN", "program": "dft", "known_error": "In our tests on 21 metals, its reflectance near 633 nm missed the measured one by 4 percentage points in the median, but by 19 to 28 in copper, TiN and AuAl₂, and in an earlier test by 38 in VN."}, "notes": ["The spectrum is that of independent particles, without local fields or spin–orbit coupling. The free electrons' damping isn't calculated, but taken as 0.1 eV. The transitions between bands are smeared by 0.1 eV, and their lifetimes, which would smooth peaks and dips, are left out.", "A reflectance is a flat surface's at normal incidence, and the colour is that of its mirror reflection in daylight. They and ε are means over polarisations. The film is free-standing and has that mean ε, and the sunlight is AM1.5G. The sphere is far smaller than the wavelength, and a value for a range is a mean over photon energy.", "The lowest plasmon is taken as the first energy at which ε₁ rises through zero with an ε₂ under 2, or under 5 if that zero is sharp. The strongest peak of energy loss can lie far higher. Over 8 eV ε₁ often grazes zero, so the plasmon can be many eV wide, and another zero could have counted. Its energy hasn't been tested against measurement."], "structure": {"cell": {"a": 5.676, "c": 3.995}, "sites": [["Sc", "1a", 0, 0, 0], ["Ti", "1c", 0.5, 0.5, 0], ["Ga", "2f", 0, 0.5, 0], ["Ga", "4k", 0.2546, 0.2546, 0.5]], "relaxed_in": "r²SCAN", "starting_structure": "a calculated one from the Alexandria database"}, "values": {"unscreened_plasma_energy_of_free_electrons_eV": 5.73, "least_unscreened_plasma_energy_over_polarisations_eV": 5.57, "polarisation_of_plasmon_and_onset": "none, as they are those of the mean ε", "lowest_plasmon_eV": 14.93, "interband_onset_eV": null, "reflectance_percent": {"450 nm": 59, "550 nm": 63, "633 nm": 59, "650 nm": 58}, "permittivity_at_633_nm": {"ε1": 3.1, "ε2": 31}, "interband_ε2": {"0.5 eV": 78, "0.75 eV": 44, "1 eV": 29, "1.25 eV": 20, "1.5 eV": 23, "2 eV": 32, "3 eV": 19, "5 eV": 12}, "colour_CIELAB": {"L*": 83, "a*": -3, "b*": 2, "C*": 4}, "sunlight_absorbed_by_an_opaque_piece_percent": 35, "daylight_through_a_10_nm_film_percent": 14, "width_of_hyperbolic_range_eV": 0.0, "absorption_of_a_small_sphere_in_water_um2_per_um3": {"400 to 700 nm": 11, "700 to 1350 nm": 5.0}, "mean_interband_ε2_from_800_to_2500_nm": 34}, "ground_state": {"method": "r²SCAN", "program": "dft", "energy_above_hull_meV_per_atom": 31, "magnetic_order": "none"}, "notes_on_the_results": {"notes": ["The free electrons' plasma energy is 5.73 eV (5.6 across c and 6.0 along c). The mean ε₁ first rises through zero at 1.46 eV, but with an ε₂ of 23 that is too damped to count as a plasmon. The lowest zero that is sharp, or has little loss, is the plasmon at 14.93 eV.", "Up to 8 eV, the mean ε₂ of the transitions between bands has a local peak of 32 at 2.1 eV. It is already over 1 at 0.3 eV, the lowest energy that is looked at, so no onset is given. A clear window, in which it stays under 1 just above the plasmon, is looked for only where the plasmon lies under 5 eV.", "Between 0.5 and 5 eV, a small sphere of it in water absorbs with its most prominent peak at 1.39 eV, where its cross-section for each volume is 7.4 μm² per μm³ and ε is −4.2 + 17i for the polarisation that absorbs most. By 5 eV that cross-section has risen further, to 40. The sphere's plasmon needs ε₁ near −3.5 and a small ε₂.", "From 2.04 eV to 2.09 eV, ε₁ is negative for one polarisation and positive for another. But to count as hyperbolic it has to be larger in size than ε₂ in both, and no such range is 0.05 eV wide. Within that stretch it comes nearest at 2.07 eV, where ε is −1.0 + 32i across c and 0.96 + 33i along c."]}, "run_times": {"this_property": ["r²SCAN single point with independent-particle optics (8 atoms, 448 k-points, 112-point k-mesh for the optics, 102 bands, k·p interpolation between the k-points): 61 s on 4 vCPUs (AMD EPYC)."]}}